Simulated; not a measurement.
{"material": "amorphous Si₂₆Te₇₄", "nominal_atomic_percent": {"Si": 26.0, "Te": 74.0}, "how_its_cells_were_made": "A learned potential (a NEP) cooled 6 melts of about 100 atoms (starting temperature 1200 K) at 0.7 K/ps, under 0.3 GPa, and another, PET-MAD, annealed them. VASP, in r²SCAN+rVV10 without spin, then relaxed each glass's atoms and volume at 0 K. The melts were cooled under a load, which was chosen to bring six trial glasses near their measured densities. So fast a quench leaves more disorder than a real glass has, and the composition may really crystallise or unmix.", "cell": "Number 3 of 6. One cell's values scatter about the glass's.", "atoms_in_the_cell": {"Si": 26, "Te": 74}, "structure": {"method": "A learned potential's quench, last relaxed in r²SCAN+rVV10 by our DFT code.", "cubic_cell_side_angstrom": 15.431, "positions_angstrom": {"Si": [[14.83, 5.93, 12.67], [4.13, 2.89, 1.03], [6.63, 8.82, 13.13], [7.52, 0.06, 10.09], [1.43, 3.26, 10.97], [8.72, 0.84, 13.46], [15.23, 4.07, 9.48], [9.06, 3.41, 5.1], [3.27, 15.4, 15.39], [6.59, 0.87, 5.47], [11.48, 12.65, 3.96], [15.15, 0.3, 9.7], [3.72, 5.6, 2.77], [1.41, 12.44, 9.03], [5.57, 10.83, 15.17], [2.01, 12.41, 15.25], [15.1, 9.3, 7.44], [11.6, 11.75, 0.5], [11.78, 7.69, 7.45], [11.91, 0.92, 4.85], [6.23, 2.51, 7.16], [1.19, 7.15, 4.65], [0.05, 5.73, 7.82], [8.62, 8.29, 9.81], [12.77, 8.53, 14.52], [13.73, 11.21, 1.22]], "Te": [[1.56, 6.79, 2.18], [13.54, 8.7, 1.49], [10.43, 5.07, 3.8], [15.4, 12.07, 11.06], [3.73, 2.77, 7.53], [3.09, 8.68, 5.36], [5.03, 5.21, 0.61], [3.54, 11.21, 9.47], [13.0, 9.39, 8.84], [14.99, 12.09, 14.63], [14.86, 8.43, 13.05], [0.52, 11.58, 6.84], [11.06, 10.3, 13.94], [4.64, 15.23, 4.26], [11.48, 6.36, 14.29], [3.84, 13.19, 5.93], [9.01, 11.43, 7.39], [5.6, 5.29, 12.4], [2.15, 14.01, 1.8], [13.86, 5.06, 14.97], [3.17, 13.73, 13.46], [12.81, 2.5, 14.27], [6.32, 5.55, 9.64], [11.6, 12.28, 6.5], [6.8, 8.67, 0.23], [13.18, 2.6, 3.43], [9.83, 14.49, 10.24], [10.67, 2.21, 6.64], [8.71, 7.65, 12.26], [0.22, 1.27, 12.01], [10.04, 6.48, 8.79], [4.41, 7.78, 12.42], [10.58, 1.21, 11.78], [13.35, 5.05, 10.88], [8.44, 8.46, 5.2], [10.83, 2.51, 0.72], [13.49, 13.88, 9.91], [7.29, 4.69, 6.35], [6.25, 8.22, 8.99], [6.45, 11.33, 12.85], [9.51, 10.63, 9.98], [7.71, 2.01, 3.49], [1.14, 4.86, 5.7], [2.25, 2.24, 14.91], [1.21, 7.76, 8.75], [5.57, 0.83, 0.69], [8.59, 3.08, 14.61], [14.63, 8.69, 4.98], [5.77, 11.31, 5.36], [14.19, 2.15, 8.24], [10.06, 11.18, 2.44], [8.35, 6.64, 3.04], [11.17, 8.63, 5.14], [1.81, 14.89, 8.54], [13.13, 5.62, 6.87], [6.47, 0.34, 12.4], [13.97, 12.46, 3.38], [8.97, 14.24, 14.93], [11.72, 14.17, 15.3], [10.31, 14.86, 3.57], [8.05, 14.53, 6.48], [7.74, 2.43, 9.2], [3.07, 10.11, 15.4], [0.56, 0.36, 4.99], [4.45, 10.62, 3.01], [4.89, 6.68, 4.76], [2.64, 10.58, 12.01], [3.43, 3.18, 3.46], [3.75, 2.48, 10.3], [1.8, 5.24, 12.54], [6.1, 14.18, 8.49], [5.95, 12.53, 1.49], [13.57, 14.79, 6.06], [15.07, 0.78, 2.45]]}}, "density": {"method": "The volume that VASP's r²SCAN+rVV10 gave after the learned potential's quench.", "known_error": "It was about 4% under the measured density in 32 chalcogenide glasses and films.", "g_per_cm3": 4.6}, "thermal_conductivity": {"method": "Calculated by the harmonic theory of Allen and Feldman, in r²SCAN+rVV10 without spin, by our plane-wave PAW DFT code. That relaxed the cell's atoms again at its volume, to 0.003 eV/Å, and found its force constants by perturbation theory, at 300 eV and Γ. They were interpolated to 4×4×4 wavevectors, with the long-ranged forces of the Born charges. A mode's diffusivity sums its couplings to the others by the heat flux, and we gave that sum's delta function a Gaussian's standard deviation of 0.31 meV, which is four spacings of the lower half of the modes. The modes have Bose–Einstein statistics, and the structure is frozen at every temperature. Anharmonicity, the long free paths of sound waves, any electrons' heat and a film's interfaces are left out.", "known_error": "It usually reads low, and it failed its check on changes. For about 35 chalcogenide glasses and films at room temperature, it gave a median of about 0.75 of the measured value, and 0.6 to 1.15 for eight in ten. Most bulk selenides read about 0.7, as did Ge₂Sb₂Te₅, the best-measured film, while one laboratory's films and two Te-rich glasses mostly read high. It followed the changes among bulk Ge–Ga–Se glasses, but among like tellurides it did worse than assuming none. Other temperatures are unchecked, and many such glasses soften or crystallise below 600 K.", "at_300_k_w_per_m_k": 0.115, "along_x_y_and_z_at_300_k_w_per_m_k": [0.0971, 0.142, 0.105], "by_temperature_w_per_m_k": {"100 K": 0.102, "150 K": 0.108, "200 K": 0.112, "250 K": 0.114, "300 K": 0.115, "400 K": 0.116, "500 K": 0.117, "600 K": 0.117}}, "dielectric_response": {"method": "Perturbation theory in r²SCAN+rVV10 by our DFT code, on one shifted k-point, with the ions' part from the harmonic modes at Γ. One soft mode can dominate that part in a cell.", "known_error": "These weren't checked against measurements, and defect levels in a quenched cell's gap can inflate them. In 99 chalcogenide cells the electronic constant was a median 6% above that of a method in VASP, and the static one 9%. In this cell, the program warned that the k-points may be too few for this response.", "electronic_dielectric_constant": 9.47, "static_dielectric_constant": 13.2, "mean_born_charges_e": {"Si": 1.89, "Te": -0.66}}, "run_times": ["r²SCAN+rVV10 relaxation, perturbation theory with a field and Allen–Feldman sums in our DFT code (100 atoms): 2,632 s on 16 vCPUs (AMD EPYC)."]}